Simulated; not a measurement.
{"formula": "ScV6Sn4", "space_group": "R-3m", "property": "relaxed structure and formation energy", "method": {"name": "r²SCAN", "program": "dft", "known_error": "On magnetic metals in our tests, it missed measured formation enthalpies by 0.08 eV per atom and volumes by 2% on average. Its competing phases and elements may have used any of our builds. Put on one zero, their energies agreed within 0.13 meV per atom in nine of ten, but about one magnetic run in fifty ended in another state."}, "notes": ["A learned potential took the relaxation's first steps, and DFT finished it. No distortion of lower symmetry was looked for, except any that an order of spins or orbitals brings, so the crystal may be unstable against one.", "The values with spin–orbit coupling rest on a further run, with no atom moved and the spins started along c. All the others leave it out.", "The hull is built from a list of measured and predicted phases of these elements, in the same method. Most of those were relaxed by a learned potential and then loosely by DFT, which in a few left the potential's cell as it was.", "In our tests the cohesive energies of 22 transition metals missed by 0.4 eV per atom on average, and a compound carries its elements' errors in proportion.", "The states at the Fermi level are averaged over about 0.1 eV.", "A label such as Sn1 counts that element's sites, in the structure's order.", "Our list of phases has no other structure of this formula, so none was compared.", "r²SCAN puts grey tin, the reference for Sn, about 0.1 eV per atom too far below white tin, the metal (against the real difference in Mehl et al., arXiv:2010.07168). So a metal's formation energy can be about 0.1 eV too high for each Sn atom, as our fit to measured intermetallics also finds, with a wide scatter. That changes its energy above the hull only where elemental Sn is a competing phase.", "r²SCAN can give a metal moments that are too large, or that the real one lacks, and can choose the wrong order."], "caution": "Some of these results are doubtful; see the notes after them.", "structure": {"cell": {"a": 5.529, "c": 21.794}, "sites": [["Sc", "3a", 0, 0, 0], ["V", "18h", 0.1524, 0.8476, 0.4399], ["Sn", "6c", 0, 0, 0.1284], ["Sn", "6c", 0, 0, 0.3295]], "relaxed_in": "r²SCAN", "before_relaxation": {"source": "a calculated one from the Open Quantum Materials Database", "space_group": "R-3m", "cell": {"a": 5.52, "c": 21.704}, "sites": [["Sc", "3a", 0, 0, 0], ["V", "18h", 0.1473, 0.8527, 0.4403], ["Sn", "6c", 0, 0, 0.1293], ["Sn", "6c", 0, 0, 0.3281]]}}, "values": {"formation_energy_eV_per_atom": -0.235, "energy_above_hull_meV_per_atom": 31, "cohesive_energy_eV_per_atom": 4.33, "band_gap_eV": 0.0, "states_at_fermi_level_per_eV_per_atom": 0.45, "unenhanced_sommerfeld_coefficient_mJ_per_K2_per_mol_of_atoms": 1.05, "density_g_per_cm3": 7.13, "volume_Å3_per_atom": 17.48, "magnetic_order": "antiferromagnetic", "kind_of_order_is_decided_in_this_method": true, "net_moment_μB_per_formula_unit": 0.0, "formation_energy_with_spin_orbit_eV_per_atom": -0.235, "band_gap_with_spin_orbit_eV": 0.0, "states_at_fermi_level_with_spin_orbit_per_eV_per_atom": 0.44, "dimensions_of_bonding": 3, "is_polar": false, "nearest_neighbours_Å": {"V–V": 2.53, "V–Sn": 2.76, "Sc–Sn": 2.8}, "neighbours": {"Sc": "8 Sn (2 at 2.80 and 6 at 3.19 Å, the nearest two 180° apart)", "V": "6 V (2 at 2.53 and 4 at 3.00 Å) and 5 Sn (1 at 2.76, 3 at 2.81 and 1 at 2.83 Å)", "Sn1": "9 V (3 at 2.76 and 6 at 2.81 Å) and 1 Sc at 2.80 Å", "Sn2": "6 V (3 at 2.81 and 3 at 2.83 Å), 3 Sc at 3.19 Å and 3 Sn at 3.20 Å"}, "shortest_distances_of_other_pairs_Å": {"Sc–V": 3.61}, "lowest_mixture_of_other_formulas": [{"formula": "V2Sn", "space_group": "I4/mmm", "share_of_atoms": 0.818, "formation_energy_eV_per_atom": -0.17, "structure_is_from": "OQMD"}, {"formula": "ScSn", "space_group": "I4_1/amd", "share_of_atoms": 0.182, "formation_energy_eV_per_atom": -0.695, "structure_is_by_analogy": true}], "energy_above_that_mixture_meV_per_atom": 31}, "notes_on_the_results": {"notes": ["The formation energy is relative to hcp Sc (ferromagnetic in r²SCAN, unlike the real metal; the moments lower that metal by about 40 meV per Sc atom), bcc V and grey Sn.", "In its magnetic order, a distortion strains the crystal by up to 1.1% and shifts atoms by up to 0.08 Å, which is averaged out in the structure that is given."]}, "run_times": {"relaxation_and_ground_state": ["The learned potential PET-OMat, first guess at the structure, which DFT may not use (11 atoms): 8 s on 4 vCPUs (AMD EPYC).", "r²SCAN single point, 8 runs (11 atoms): from 10 s (245 k-points, light settings) to 26 s (245 k-points, spin-polarised, light settings) on 4 vCPUs (AMD EPYC), summing to 2.4 min.", "r²SCAN single point, 13 runs (spin-polarised): from 12 s (11 atoms, 245 k-points, light settings) to 65 s (11 atoms, 486 k-points) on 16 vCPUs (AMD EPYC), summing to 6.5 min.", "r²SCAN relaxation, 4 runs (11 atoms, 196 k-points): from 9 s (5 steps) to 41 s (spin-polarised, 6 steps) on 16 vCPUs (AMD EPYC), summing to 1.7 min.", "r²SCAN single point with band energies (11 atoms, 486 k-points, bands at 580 k-points, spin-polarised): 86 s on 16 vCPUs (AMD EPYC).", "r²SCAN single point with density of states (11 atoms, 98 k-points, 784-point k-mesh for the density of states, spin-polarised): 33 s on 16 vCPUs (AMD EPYC).", "r²SCAN+SOC single point with density of states (11 atoms, 98 k-points, 784-point k-mesh for the density of states): 73 s on 16 vCPUs (AMD EPYC).", "Together these used 3.2 vCPU-hours."]}}